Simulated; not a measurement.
{"formula": "Ga2SiS", "space_group": "I-42d", "property": "band gap under pressure", "method": {"name": "r²SCAN, from cells of slightly less and more volume with the shape and atoms relaxed, at 0 K", "program": "dft", "known_error": "In our tests of r²SCAN on nine mostly stiff crystals without moments, the gap's dE/d ln V was on average 1.0 eV from the measured one and its dE/dP 7 meV per GPa, though a soft crystal's error per GPa can be many times that."}, "notes": ["The remaining notes are on the crystal's structure and ground state.", "The gap in r²SCAN is typically 20 to 30% too narrow, by our tests."], "caution": "Some of these results are doubtful; see the notes after them.", "structure": {"cell": {"a": 5.536, "c": 11.236}, "sites": [["Ga", "8d", 0.2392, 0.25, 0.125], ["Si", "4a", 0, 0, 0], ["S", "4b", 0, 0, 0.5]], "relaxed_in": "r²SCAN", "starting_structure": "a calculated one from the Alexandria database"}, "values": {"gap_slope_with_pressure_meV_per_GPa": null, "gap_slope_with_log_volume_eV": null, "least_direct_gap_slope_with_log_volume_eV": null, "hydrostatic_bulk_modulus_GPa": 68.9}, "ground_state": {"method": "r²SCAN", "program": "dft", "energy_above_hull_meV_per_atom": 51, "band_gap_eV": 1.7, "magnetic_order": "none"}, "notes_on_the_results": {"notes": ["With 2% less and more volume (steps of 0.02 in ln V), and the shape and atoms relaxed, the pressure changes by +1.44 and −1.32 GPa, which is a bulk modulus of 68.9 GPa. Each 1% of volume changes a by 0.33% and c by 0.33%.", "The r²SCAN gap changes by +20 meV when squeezed and by −48 meV when stretched. Those make no single slope. The squeezed side alone gives a dE/d ln V of −0.99 eV and the stretched side −2.41, and neither counts as a result.", "The least direct gap changes by +113 meV when squeezed and by −129 meV when stretched. Those make no single slope. The squeezed side alone gives a dE/d ln V of −5.63 eV and the stretched side −6.46, and neither counts as a result."]}, "run_times": {"this_property": ["r²SCAN relaxation in a fixed cell, 5 runs (8 atoms, 245 k-points): from 10 s (1 step) to 24 s (2 steps) on 4 vCPUs (AMD EPYC), summing to 73 s.", "r²SCAN single point with band energies, 3 runs (8 atoms, 75 k-points): from 9 s (bands at 41 k-points) to 9 s (bands at 40 k-points) on 4 vCPUs (AMD EPYC), summing to 27 s.", "Together these used 6.7 vCPU-minutes."]}}